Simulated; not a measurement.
{"formula": "Hf2Fe2Ir2ZnAl", "space_group": "P-4m2", "property": "magnetocrystalline anisotropy and orbital moments", "method": {"name": "r²SCAN with spin–orbit coupling, in the projected form, by second variation, summed by tetrahedra, without the spins' canting", "program": "dft", "known_error": "On 20 ferromagnetic metals in our tests, given their measured structures and orders, it had the measured easy direction for 16 and the anisotropy constant within a factor of two for 10, but another order can reverse its sign. r²SCAN has no unique form for spins that can tilt. On 60 random magnets with small cells, in the DFT code but with smearing, older PAW data and coarser k-meshes, the spin–orbit part in its multicollinear form, which we trust less, differed from the projected form's by a median of 21%, and had the other sign for 6."}, "notes": ["In the calculated order, spins are opposed in all of the Fe–Fe pairs at 4.36 Å and in none at 4.38 Å. The real crystal's pattern can be another.", "With so heavy an element, second variation can be a third off a self-consistent result.", "The anisotropy is for 0 K, and includes the dipolar energy. We haven't tested the orbital moments against measurements.", "An element's sites are numbered as they come in the structure.", "The remaining notes are on the crystal's structure and ground state.", "r²SCAN puts the magnetic metals Cr, Fe and Co too low in energy beside many of their compounds, so one that has been made can seem unstable, most of all where that element is among its competing phases.", "r²SCAN can give a metal moments that are too large, or that the real one lacks, and can choose the wrong order."], "structure": {"cell": {"a": 4.471, "c": 6.041}, "sites": [["Hf", "1a", 0, 0, 0], ["Hf", "1c", 0.5, 0.5, 0.5], ["Fe", "2g", 0, 0.5, 0.251], ["Ir", "2g", 0, 0.5, 0.7409], ["Zn", "1b", 0.5, 0.5, 0], ["Al", "1d", 0, 0, 0.5]], "relaxed_in": "r²SCAN", "starting_structure": "a calculated one from the Open Quantum Materials Database"}, "values": {"anisotropy_constant_MJ_per_m3": -3.12, "anisotropy_energy_meV_per_magnetic_atom": -1.2, "easy_plane_at_right_angles_to": "c", "direction_is_clear_of_the_k_point_error": true, "orbital_moments_μB": {"spins along c": {"Hf1": -0.013, "Fe": 0.065, "Ir": 0.019}, "spins along a": {"Hf1": -0.03, "Fe": 0.061, "Ir": 0.007}}}, "ground_state": {"method": "r²SCAN", "program": "dft", "energy_above_hull_meV_per_atom": 146, "magnetic_order": "antiferromagnetic"}, "notes_on_the_results": {"notes": ["Spin–orbit coupling is added to the collinear state by second variation. In r²SCAN the spin moments within atomic spheres are Hf1 ±0.19, Fe ±2.34, Ir ±0.08, Zn ±0.03 μB.", "The spins lie in the plane at right angles to c. Along c they cost 1.17 meV per magnetic atom more, so K = −3.12 MJ/m³, to within about 0.08 from the k-points and how they are summed.", "In meV per magnetic atom, the energy along a less that along c is made of −1.13 from spin–orbit coupling in second variation with smearing, −0.03 from removing the smearing and −0.01 from the dipolar fields between the atoms (without a sample's shape). Half the change in each element's spin–orbit energy is Hf +0.19, Fe +0.06, Ir −1.34, Zn −0.01, Al +0.00. That splits what two elements cause together equally between them, and would add up to the first part if second order were exact.", "Orbital moments are means over a site's atoms, projected on orthogonalised (Löwdin) atomic orbitals, in second variation, and positive where parallel to the atom's spin.", "The dipolar part is summed over the spin density of the run without spin–orbit coupling. It leaves out each atom's field on itself, taking an atom to be all the points that lie nearest to it.", "In its projected form, r²SCAN sees the spin density only along the direction that is being tested, so a tilt of the spins away from that direction has no exchange field. Symmetry lets the spins cant when they lie along some of these directions. The projected form leaves out the energy of that canting, which can exceed the whole anisotropy, and reverse its sign.", "The finest k-mesh has 1,152 points. The directions' energies are summed on it by tetrahedra, which have no smearing but converge more slowly with the k-mesh. The density, the spin and orbital moments and the elements' shares have a Gaussian smearing of 0.1 eV. The PAW data and the cutoff, of 627 eV, are the defaults of the DFT code."]}, "run_times": {"this_property": ["r²SCAN single point (16 atoms, 144 k-points, spin-polarised): 62 s on 8 vCPUs (Intel Xeon).", "NumPy and SciPy, dipolar sum over the spin density: 11 s on 8 vCPUs (Intel Xeon).", "r²SCAN single point with force-theorem magnetic anisotropy, continued from the converged state (16 atoms, 144 k-points, 1,152-point k-mesh for the non-self-consistent bands, spin-polarised): 9.9 min on 8 vCPUs (Intel Xeon).", "Together these used 89 vCPU-minutes."]}}